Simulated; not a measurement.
{"material": "Sc(0001) on NiSi₂(110) (fluorite structure)", "family": "metal films on ceramics with which they would react", "design": {"metal": "Sc(0001)", "substrate": "NiSi2(110)"}, "interface": "Sc(0001) on NiSi₂(110) (fluorite structure)", "metal_structure": "hcp", "model": "A clean film on a clean face, at 0 K. It is strained to a common cell with at least six of its atoms to a layer, and never to a smaller one or a multiple of that, even where the two lattices match, so it usually meets the face at many different sites. The work of adhesion is the work to part them, or twice the metal's surface energy if that is less. The contact angle follows from it by the Young–Dupré equation.", "method": "r²SCAN+rVV10 with PAW at 450 eV, in the DFT code. The learned potential PET-MAD searched for the face's reconstruction and the film's placing, and DFT relaxed the lowest that it found, with the ceramic's lower half held and the film's outer layers rigid. There is no dipole correction. Each material's crystal and surface energy, and an insulator's band edges, were calculated once beforehand, and aren't among this design's timed runs.", "check_against_measurements": {"summary": "This method failed its check. On 45 pairs that would react, changes in the work of adhesion were 1.3 J/m² from those of liquid drops, mostly read at second hand, where 0.45 was allowed and predicting none gives 0.94. Under half of the large changes had the right sign. The drops' works were divided by 0.78, for temperature. A real drop lies on the products of its reaction, while this film lies on the unreacted crystal. The angle was not scored, and the height and any barrier are unchecked.", "properties": {}}, "known_limit": "The work to part is the strained film's, while the metal's surface energy is the unstrained one. The contact angle, the cap on the work of adhesion and any interface energy therefore mix the two, and may be biased where the strain changes the film's area by over 5%, as it does in this cell. The size of that bias wasn't calculated.", "work_of_adhesion_J_per_m2": 3.0, "work_to_part_J_per_m2": 3.6, "work_to_part_before_sides_relax_J_per_m2": 3.89, "work_to_part_by_PET_MAD_J_per_m2": 3.16, "given_back_as_sides_relax_J_per_m2": {"film": 0.12, "ceramic": 0.17}, "contact_angle_degrees": 0, "metal_surface_energy_J_per_m2": 1.5, "ceramic_surface_energy_mean_of_both_faces_J_per_m2": 1.48, "first_layer_above_highest_ceramic_atom_angstrom": 2.17, "first_layer_to_nearest_ceramic_atom": {"Sc–Ni": {"least_angstrom": 2.64, "mean_angstrom": 2.98, "film_atoms": 12, "film_atoms_near_the_least": 8, "near_means_within_angstrom": 0.35}, "Sc–Si": {"least_angstrom": 2.6, "mean_angstrom": 2.7, "film_atoms": 12, "film_atoms_near_the_least": 12, "near_means_within_angstrom": 0.35}}, "in_the_top_angstrom_of_a_cell_of_the_bare_face": "2 Si and 1 Ni", "area_angstrom2": 102.2, "film_principal_strains": [-0.0454, -0.0647], "angle_as_laid_between_film_shortest_in_plane_bond_and_face_shortest_repeat_degrees": 25.2, "k_mesh": [3, 3, 1], "crystals": ["NiSi₂ is indexed in Fm-3m, with a = 5.376 Å, as DFT relaxed it. It started from the Crystallography Open Database's entry 1537763, which PET-MAD relaxed first."], "structure_relaxed_by_PET_MAD": {"cell_angstrom": [[-7.603, 5.376, 0.0], [-3.802, -10.752, 0.0], [0.0, 0.0, 29.006]], "elements": ["Ni", "Ni", "Ni", "Ni", "Ni", "Si", "Si", "Si", "Si", "Si", "Si", "Si", "Si", "Si", "Si", "Ni", "Ni", "Ni", "Ni", "Ni", "Si", "Si", "Si", "Si", "Si", "Si", "Si", "Si", "Si", "Si", "Ni", "Ni", "Ni", "Ni", "Ni", "Si", "Si", "Si", "Si", "Si", "Si", "Si", "Si", "Si", "Si", "Ni", "Ni", "Ni", "Ni", "Ni", "Si", "Si", "Si", "Si", "Si", "Si", "Si", "Si", "Si", "Si", "Ni", "Ni", "Ni", "Ni", "Ni", "Si", "Si", "Si", "Si", "Si", "Si", "Si", "Si", "Si", "Si", "Sc", "Sc", "Sc", "Sc", "Sc", "Sc", "Sc", "Sc", "Sc", "Sc", "Sc", "Sc", "Sc", "Sc", "Sc", "Sc", "Sc", "Sc", "Sc", "Sc", "Sc", "Sc", "Sc", "Sc", "Sc", "Sc", "Sc", "Sc", "Sc", "Sc", "Sc", "Sc", "Sc", "Sc", "Sc", "Sc", "Sc", "Sc", "Sc", "Sc", "Sc", "Sc", "Sc", "Sc", "Sc", "Sc", "Sc", "Sc"], "positions_angstrom": [[-5.705, -2.689, 5.594], [-5.705, 2.687, 5.594], [-1.903, -2.689, 5.594], [-5.705, -8.065, 5.594], [-9.506, -2.689, 5.594], [-7.606, -4.118, 5.5], [-7.606, 1.258, 5.5], [-3.804, -4.118, 5.5], [-3.804, 1.258, 5.5], [-3.804, -9.494, 5.5], [-7.606, -1.26, 5.5], [-7.606, 4.116, 5.5], [-3.804, -1.26, 5.5], [-7.606, -6.637, 5.5], [-3.804, -6.637, 5.5], [-7.602, -5.376, 7.509], [-7.602, -0.0, 7.509], [-3.801, -5.376, 7.509], [-3.801, -0.0, 7.509], [-11.404, -5.376, 7.509], [-5.702, -1.345, 7.402], [-5.702, 4.031, 7.402], [-1.9, -1.345, 7.402], [-5.702, -6.722, 7.402], [-9.504, -1.345, 7.402], [-5.702, -4.031, 7.402], [-5.702, 1.345, 7.402], [-1.901, -4.031, 7.402], [-5.702, -9.408, 7.402], [-9.504, -4.031, 7.402], [-5.702, -2.688, 9.35], [-5.702, 2.688, 9.35], [-1.901, -2.688, 9.35], [-5.702, -8.064, 9.35], [-9.504, -2.688, 9.35], [-7.603, -4.032, 9.35], [-7.603, 1.344, 9.35], [-3.802, -4.032, 9.35], [-3.802, 1.344, 9.35], [-3.802, -9.408, 9.35], [-7.603, -1.344, 9.35], [-7.603, 4.032, 9.35], [-3.802, -1.344, 9.35], [-7.603, -6.72, 9.35], [-3.802, -6.72, 9.35], [-7.57, -5.348, 11.282], [-7.62, -0.02, 11.222], [-3.828, -5.394, 11.329], [-3.809, -0.015, 11.23], [-0.011, 0.028, 11.186], [-5.707, -1.346, 11.261], [-5.679, 4.104, 11.172], [-1.908, -1.366, 11.241], [-5.709, -6.778, 11.338], [-9.535, -1.382, 11.32], [-5.681, -3.98, 11.337], [-5.706, 1.334, 11.218], [-1.92, -4.052, 11.266], [-5.719, -9.422, 11.236], [-9.496, -4.008, 11.278], [-5.669, -2.559, 13.187], [-5.708, 2.787, 12.98], [-1.832, -2.714, 13.133], [-5.743, -8.242, 13.163], [-9.568, -2.752, 13.189], [-7.53, -3.947, 13.25], [-7.508, 1.38, 13.072], [-3.808, -4.083, 13.334], [-3.918, 1.325, 13.163], [-3.847, -9.671, 13.279], [-7.628, -1.168, 13.252], [-7.592, 4.008, 12.959], [-3.71, -1.293, 13.209], [-7.556, -6.713, 13.249], [-3.944, -6.806, 13.336], [-8.788, -5.223, 15.3], [-11.174, -3.226, 15.636], [-11.498, -6.595, 15.569], [-11.807, -9.738, 15.625], [-11.965, -12.992, 15.596], [-13.614, -1.566, 15.58], [-13.893, -4.819, 15.334], [-14.461, -7.926, 15.558], [-14.532, -11.013, 15.648], [-16.408, -2.929, 15.508], [-16.891, -5.974, 15.262], [-17.145, -9.344, 15.531], [-9.333, -3.539, 18.202], [-11.88, -1.697, 18.276], [-12.197, -4.871, 18.179], [-12.536, -8.021, 18.198], [-12.795, -11.181, 18.233], [-14.451, 0.08, 18.17], [-14.679, -3.088, 18.17], [-15.039, -6.184, 18.14], [-15.362, -9.363, 18.25], [-9.646, -6.665, 18.144], [-9.95, -9.778, 18.146], [-17.827, -7.529, 18.17], [-8.605, -5.176, 20.914], [-11.139, -3.384, 20.914], [-11.456, -6.52, 20.914], [-11.773, -9.657, 20.914], [-12.09, -12.793, 20.914], [-13.674, -1.592, 20.914], [-13.99, -4.728, 20.914], [-14.307, -7.864, 20.914], [-14.624, -11.001, 20.914], [-16.525, -2.936, 20.914], [-16.841, -6.072, 20.914], [-17.158, -9.209, 20.914], [-9.344, -3.534, 23.506], [-11.878, -1.742, 23.506], [-12.195, -4.878, 23.506], [-12.512, -8.014, 23.506], [-12.829, -11.15, 23.506], [-14.413, 0.05, 23.506], [-14.73, -3.086, 23.506], [-15.046, -6.222, 23.506], [-15.363, -9.358, 23.506], [-9.661, -6.67, 23.506], [-9.978, -9.806, 23.506], [-17.898, -7.566, 23.506]]}, "structure_relaxed_by_DFT": {"cell_angstrom": [[-7.603, 5.376, 0.0], [-3.802, -10.752, 0.0], [0.0, 0.0, 29.006]], "elements": ["Ni", "Ni", "Ni", "Ni", "Ni", "Si", "Si", "Si", "Si", "Si", "Si", "Si", "Si", "Si", "Si", "Ni", "Ni", "Ni", "Ni", "Ni", "Si", "Si", "Si", "Si", "Si", "Si", "Si", "Si", "Si", "Si", "Ni", "Ni", "Ni", "Ni", "Ni", "Si", "Si", "Si", "Si", "Si", "Si", "Si", "Si", "Si", "Si", "Ni", "Ni", "Ni", "Ni", "Ni", "Si", "Si", "Si", "Si", "Si", "Si", "Si", "Si", "Si", "Si", "Ni", "Ni", "Ni", "Ni", "Ni", "Si", "Si", "Si", "Si", "Si", "Si", "Si", "Si", "Si", "Si", "Sc", "Sc", "Sc", "Sc", "Sc", "Sc", "Sc", "Sc", "Sc", "Sc", "Sc", "Sc", "Sc", "Sc", "Sc", "Sc", "Sc", "Sc", "Sc", "Sc", "Sc", "Sc", "Sc", "Sc", "Sc", "Sc", "Sc", "Sc", "Sc", "Sc", "Sc", "Sc", "Sc", "Sc", "Sc", "Sc", "Sc", "Sc", "Sc", "Sc", "Sc", "Sc", "Sc", "Sc", "Sc", "Sc", "Sc", "Sc"], "positions_angstrom": [[-5.705, -2.689, 5.594], [-5.705, 2.687, 5.594], [-1.903, -2.689, 5.594], [-5.705, -8.065, 5.594], [-9.506, -2.689, 5.594], [-7.606, -4.118, 5.5], [-7.606, 1.258, 5.5], [-3.804, -4.118, 5.5], [-3.804, 1.258, 5.5], [-3.804, -9.494, 5.5], [-7.606, -1.26, 5.5], [-7.606, 4.116, 5.5], [-3.804, -1.26, 5.5], [-7.606, -6.637, 5.5], [-3.804, -6.637, 5.5], [-7.602, -5.376, 7.509], [-7.602, -0.0, 7.509], [-3.801, -5.376, 7.509], [-3.801, -0.0, 7.509], [-11.404, -5.376, 7.509], [-5.702, -1.345, 7.402], [-5.702, 4.031, 7.402], [-1.9, -1.345, 7.402], [-5.702, -6.722, 7.402], [-9.504, -1.345, 7.402], [-5.702, -4.031, 7.402], [-5.702, 1.345, 7.402], [-1.901, -4.031, 7.402], [-5.702, -9.408, 7.402], [-9.504, -4.031, 7.402], [-5.702, -2.688, 9.35], [-5.702, 2.688, 9.35], [-1.901, -2.688, 9.35], [-5.702, -8.064, 9.35], [-9.504, -2.688, 9.35], [-7.603, -4.032, 9.35], [-7.603, 1.344, 9.35], [-3.802, -4.032, 9.35], [-3.802, 1.344, 9.35], [-3.802, -9.408, 9.35], [-7.603, -1.344, 9.35], [-7.603, 4.032, 9.35], [-3.802, -1.344, 9.35], [-7.603, -6.72, 9.35], [-3.802, -6.72, 9.35], [-7.582, -5.353, 11.296], [-7.623, -0.01, 11.206], [-3.835, -5.394, 11.306], [-3.813, -0.006, 11.215], [-0.004, 0.016, 11.177], [-5.716, -1.332, 11.24], [-5.688, 4.085, 11.185], [-1.918, -1.36, 11.226], [-5.714, -6.782, 11.322], [-9.538, -1.372, 11.295], [-5.689, -3.981, 11.317], [-5.708, 1.345, 11.214], [-1.927, -4.053, 11.246], [-5.706, -9.435, 11.213], [-9.503, -3.999, 11.282], [-5.674, -2.551, 13.146], [-5.743, 2.769, 13.013], [-1.857, -2.718, 13.099], [-5.739, -8.258, 13.135], [-9.551, -2.698, 13.184], [-7.527, -3.889, 13.192], [-7.554, 1.396, 13.024], [-3.842, -4.052, 13.261], [-3.939, 1.326, 13.131], [-3.813, -9.63, 13.206], [-7.633, -1.158, 13.221], [-7.614, 4.011, 12.96], [-3.711, -1.31, 13.144], [-7.545, -6.785, 13.2], [-3.952, -6.823, 13.26], [-8.853, -5.237, 15.103], [-11.146, -3.222, 15.572], [-11.464, -6.667, 15.558], [-11.743, -9.733, 15.583], [-11.88, -13.032, 15.559], [-13.594, -1.576, 15.529], [-13.857, -4.893, 15.209], [-14.502, -7.927, 15.474], [-14.433, -11.017, 15.489], [-16.295, -2.908, 15.492], [-16.84, -5.899, 15.133], [-17.114, -9.398, 15.445], [-9.302, -3.54, 18.119], [-11.839, -1.662, 18.165], [-12.144, -4.866, 18.088], [-12.526, -8.025, 18.123], [-12.742, -11.203, 18.137], [-14.466, 0.088, 18.047], [-14.609, -3.104, 18.112], [-14.999, -6.168, 18.023], [-15.328, -9.389, 18.134], [-9.61, -6.681, 18.046], [-9.921, -9.756, 18.056], [-17.744, -7.522, 18.094], [-8.584, -5.181, 20.784], [-11.119, -3.389, 20.784], [-11.436, -6.525, 20.784], [-11.752, -9.661, 20.784], [-12.069, -12.797, 20.784], [-13.653, -1.596, 20.784], [-13.97, -4.733, 20.784], [-14.287, -7.869, 20.784], [-14.604, -11.005, 20.784], [-16.504, -2.94, 20.784], [-16.821, -6.077, 20.784], [-17.138, -9.213, 20.784], [-9.324, -3.538, 23.376], [-11.858, -1.746, 23.376], [-12.175, -4.882, 23.376], [-12.492, -8.018, 23.376], [-12.808, -11.154, 23.376], [-14.392, 0.046, 23.376], [-14.709, -3.09, 23.376], [-15.026, -6.226, 23.376], [-15.343, -9.362, 23.376], [-9.64, -6.674, 23.376], [-9.957, -9.81, 23.376], [-17.877, -7.57, 23.376]]}, "work_of_adhesion_is_capped": "The calculated work to part is larger than the metal's own work of cohesion, so the work of adhesion is the latter. The work to part is the interface's, and a margin of under about 0.1 J/m² doesn't settle which would break first.", "notes_on_the_results": {"warnings": ["By PET-MAD's energies of known phases, these two would react, by 0.69 eV an atom. This is their contact before any new phase has grown."]}, "run_times": ["search of a film's placings with PET-MAD (123 atoms): 72 s on 16 vCPUs (AMD EPYC).", "r²SCAN+rVV10 relaxation of a slab, 5 runs (48 to 123 atoms): 39 to 585 s each on 16 vCPUs (Intel Xeon)."]}